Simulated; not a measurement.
{"material": "amorphous Ba₀.₇Sc₀.₃O₁.₁₅ on GaN", "family": "amorphous insulators on GaN and silicon carbide", "design": {"channel": "GaN", "host": "Ba", "guest": "Sc", "share": 0.3, "nitrogen": 0}, "what": "one periodic stack of amorphous Ba₀.₇Sc₀.₃O₁.₁₅ and GaN(0001), with two interfaces", "formula": "Ba32Ga120Sc14H18N120O62", "method": "Quenched from the melt with the learned potential PET-MAD, and partly relaxed in r²SCAN with the channel's inner planes held. The barriers use this stack's line-up, HSE06 edges for the channel, and dielectric-dependent PBE0 edges for the vibrating glass. The channel is two mirrored halves, whose backs are capped with hydrogen and face each other across a gap.", "check_against_measurements": {"summary": "Barriers for holes were compared with 18 photoemission values from three groups, mostly of simple oxides on GaN. A change of insulator within one group's values was 0.63 eV off, against 1.03 eV for predicting no change, but among the metal oxides alone it was hardly better than predicting no change. Barriers for electrons failed the same check (1.6 eV off, no better than no change), and oxynitrides, the interface's own dipole and the other properties are unchecked.", "properties": {"barrier for holes": {"bar": "missed, with an error in a change of 0.63 eV, where 0.5 was allowed and predicting no change gives 1.03", "least_change_taken_as_resolved": "0.65 eV"}}, "failed": {"barrier for electrons": "an error in a change of 1.63 eV, against a bar of 0.50 and 1.60 for predicting no change"}}, "known_limit": "Against 12 measured cases on GaN and SiC, ten of this method's conduction edges were within about 0.8 eV, as often high as low. MgO's was about 3 eV too low, and that of an oxide of Al and Ti 1.5 eV too high. So a change in the barrier for electrons between insulators was no better than predicting none.", "caveats": ["By our own rule, a cell is partly crystallised if its cations' strongest Bragg peak is over half a perfect crystal's. Glassy ones have 0.15 to 0.4 of it, and some lie between.", "The hybrid's gaps of these glasses can miss those of real films by about 2 eV either way. Silica's is 9.9 eV against a measured 8.9 (Afanas'ev and Stesmans, 2000), and MgO's barriers on GaN are 2.3 eV for holes and 0.1 for electrons, against a measured 1.2 and 2.8 (Supardan and colleagues, 2019)."], "quench_ps": 13.8, "partly_crystallised": false, "strongest_bragg_peak_of_the_cations": 0.195, "barriers_ev": {"electrons": 1.008, "holes": 0.298}, "r2scan_gap_at_one_k_point_ev": 1.648, "largest_force_left_ev_angstrom": 0.091, "structure_from_learned_potential": {"lattice_angstrom": [[9.567, 5.524, 0.0], [-9.567, 5.524, 0.0], [0.0, 0.0, 51.964]], "sites_fractional": [["Ga", 0.987, 0.4915, 0.5421], ["Ga", 0.1628, 0.8222, 0.5404], ["Ga", 0.0039, 0.9999, 0.5419], ["Ga", 0.1706, 0.3422, 0.5425], ["Ga", 0.3494, 0.6716, 0.5444], ["Ga", 0.3294, 0.1659, 0.5419], ["Ga", 0.5138, 0.4997, 0.5415], ["Ga", 0.6766, 0.8338, 0.5403], ["Ga", 0.4934, 0.9996, 0.5397], ["Ga", 0.6648, 0.333, 0.5282], ["Ga", 0.832, 0.6656, 0.5282], ["Ga", 0.8292, 0.1608, 0.5428], ["N", 0.1676, 0.656, 0.5298], ["N", 0.3255, 0.9962, 0.5279], ["N", 0.1673, 0.1713, 0.529], ["N", 0.345, 0.5038, 0.5296], ["N", 0.5073, 0.8385, 0.5285], ["N", 0.4945, 0.3277, 0.5262], ["N", 0.666, 0.667, 0.5254], ["N", 0.8394, 0.0019, 0.5279], ["N", 0.6649, 0.1645, 0.5272], ["N", 0.8332, 0.4991, 0.5242], ["N", 0.0021, 0.8318, 0.5268], ["N", 0.9952, 0.3295, 0.5292], ["Ga", 0.1679, 0.6647, 0.4915], ["Ga", 0.3324, 0.0002, 0.4904], ["Ga", 0.1666, 0.1681, 0.4912], ["Ga", 0.334, 0.5009, 0.4915], ["Ga", 0.4999, 0.8327, 0.4908], ["Ga", 0.4946, 0.3325, 0.4887], ["Ga", 0.6624, 0.6668, 0.4883], ["Ga", 0.8347, 0.0005, 0.4907], ["Ga", 0.6669, 0.1616, 0.489], ["Ga", 0.8367, 0.5001, 0.4867], ["Ga", 0.0049, 0.8382, 0.4889], ["Ga", 0.9996, 0.3321, 0.4913], ["N", 0.0, 0.5, 0.4776], ["N", 0.1667, 0.8333, 0.4776], ["N", 0.0, 0.0, 0.4776], ["N", 0.1667, 0.3333, 0.4776], ["N", 0.3333, 0.6667, 0.4776], ["N", 0.3333, 0.1667, 0.4776], ["N", 0.5, 0.5, 0.4776], ["N", 0.6667, 0.8333, 0.4776], ["N", 0.5, 0.0, 0.4776], ["N", 0.6667, 0.3333, 0.4776], ["N", 0.8333, 0.6667, 0.4776], ["N", 0.8333, 0.1667, 0.4776], ["Ga", 0.0, 0.5, 0.44], ["Ga", 0.1667, 0.8333, 0.44], ["Ga", 0.0, 0.0, 0.44], ["Ga", 0.1667, 0.3333, 0.44], ["Ga", 0.3333, 0.6667, 0.44], ["Ga", 0.3333, 0.1667, 0.44], ["Ga", 0.5, 0.5, 0.44], ["Ga", 0.6667, 0.8333, 0.44], ["Ga", 0.5, 0.0, 0.44], ["Ga", 0.6667, 0.3333, 0.44], ["Ga", 0.8333, 0.6667, 0.44], ["Ga", 0.8333, 0.1667, 0.44], ["N", 0.1667, 0.6667, 0.4277], ["N", 0.3333, 1.0, 0.4277], ["N", 0.1667, 0.1667, 0.4277], ["N", 0.3333, 0.5, 0.4277], ["N", 0.5, 0.8333, 0.4277], ["N", 0.5, 0.3333, 0.4277], ["N", 0.6667, 0.6667, 0.4277], ["N", 0.8333, 1.0, 0.4277], ["N", 0.6667, 0.1667, 0.4277], ["N", 0.8333, 0.5, 0.4277], ["N", 0.0, 0.8333, 0.4277], ["N", 1.0, 0.3333, 0.4277], ["Ga", 0.1667, 0.6667, 0.39], ["Ga", 0.3333, 1.0, 0.39], ["Ga", 0.1667, 0.1667, 0.39], ["Ga", 0.3333, 0.5, 0.39], ["Ga", 0.5, 0.8333, 0.39], ["Ga", 0.5, 0.3333, 0.39], ["Ga", 0.6667, 0.6667, 0.39], ["Ga", 0.8333, 1.0, 0.39], ["Ga", 0.6667, 0.1667, 0.39], ["Ga", 0.8333, 0.5, 0.39], ["Ga", 0.0, 0.8333, 0.39], ["Ga", 1.0, 0.3333, 0.39], ["N", 0.0, 0.5, 0.3777], ["N", 0.1667, 0.8333, 0.3777], ["N", 0.0, 0.0, 0.3777], ["N", 0.1667, 0.3333, 0.3777], ["N", 0.3333, 0.6667, 0.3777], ["N", 0.3333, 0.1667, 0.3777], ["N", 0.5, 0.5, 0.3777], ["N", 0.6667, 0.8333, 0.3777], ["N", 0.5, 0.0, 0.3777], ["N", 0.6667, 0.3333, 0.3777], ["N", 0.8333, 0.6667, 0.3777], ["N", 0.8333, 0.1667, 0.3777], ["Ga", 0.0, 0.5, 0.34], ["Ga", 0.1667, 0.8333, 0.34], ["Ga", 0.0, 0.0, 0.34], ["Ga", 0.1667, 0.3333, 0.34], ["Ga", 0.3333, 0.6667, 0.34], ["Ga", 0.3333, 0.1667, 0.34], ["Ga", 0.5, 0.5, 0.34], ["Ga", 0.6667, 0.8333, 0.34], ["Ga", 0.5, 0.0, 0.34], ["Ga", 0.6667, 0.3333, 0.34], ["Ga", 0.8333, 0.6667, 0.34], ["Ga", 0.8333, 0.1667, 0.34], ["N", 0.1667, 0.6667, 0.3277], ["N", 0.3333, 1.0, 0.3277], ["N", 0.1667, 0.1667, 0.3277], ["N", 0.3333, 0.5, 0.3277], ["N", 0.5, 0.8333, 0.3277], ["N", 0.5, 0.3333, 0.3277], ["N", 0.6667, 0.6667, 0.3277], ["N", 0.8333, 1.0, 0.3277], ["N", 0.6667, 0.1667, 0.3277], ["N", 0.8333, 0.5, 0.3277], ["N", 0.0, 0.8333, 0.3277], ["N", 1.0, 0.3333, 0.3277], ["H", 0.3333, 1.0, 0.3081], ["H", 0.1667, 0.1667, 0.3081], ["H", 0.3333, 0.5, 0.3081], ["H", 0.5, 0.8333, 0.3081], ["H", 0.6667, 0.6667, 0.3081], ["H", 0.6667, 0.1667, 0.3081], ["H", 0.8333, 0.5, 0.3081], ["H", 0.0, 0.8333, 0.3081], ["H", 1.0, 0.3333, 0.3081], ["Ga", 0.0064, 0.5061, 0.9995], ["Ga", 0.1699, 0.8522, 0.9981], ["Ga", 0.0163, 0.0242, 0.001], ["Ga", 0.1568, 0.3163, 0.0006], ["Ga", 0.3298, 0.6724, 0.9973], ["Ga", 0.3381, 0.1696, 0.0123], ["Ga", 0.4868, 0.4913, 0.9978], ["Ga", 0.6651, 0.8292, 0.998], ["Ga", 0.5057, 0.006, 0.0015], ["Ga", 0.669, 0.3407, 0.0007], ["Ga", 0.8395, 0.6765, 0.9964], ["Ga", 0.8329, 0.1692, 0.9965], ["N", 0.1682, 0.6796, 0.0108], ["N", 0.3384, 0.0022, 0.0143], ["N", 0.1751, 0.1715, 0.0175], ["N", 0.3225, 0.498, 0.0102], ["N", 0.5009, 0.8335, 0.0116], ["N", 0.504, 0.339, 0.0138], ["N", 0.6618, 0.6604, 0.0099], ["N", 0.834, 0.0022, 0.01], ["N", 0.6719, 0.1737, 0.0123], ["N", 0.8385, 0.509, 0.0113], ["N", 0.0007, 0.8456, 0.0113], ["N", 0.9982, 0.333, 0.0117], ["Ga", 0.1673, 0.6683, 0.049], ["Ga", 0.3333, 0.9959, 0.0518], ["Ga", 0.1646, 0.1669, 0.0536], ["Ga", 0.3318, 0.5001, 0.0489], ["Ga", 0.5002, 0.8321, 0.0494], ["Ga", 0.5046, 0.3383, 0.0516], ["Ga", 0.6669, 0.6661, 0.0485], ["Ga", 0.8324, 0.0003, 0.0489], ["Ga", 0.6686, 0.168, 0.0498], ["Ga", 0.8352, 0.5025, 0.0492], ["Ga", 0.9996, 0.8342, 0.0492], ["Ga", 0.9988, 0.333, 0.0494], ["N", 0.0, 0.5, 0.0623], ["N", 0.1667, 0.8333, 0.0623], ["N", 0.0, 0.0, 0.0623], ["N", 0.1667, 0.3333, 0.0623], ["N", 0.3333, 0.6667, 0.0623], ["N", 0.3333, 0.1667, 0.0623], ["N", 0.5, 0.5, 0.0623], ["N", 0.6667, 0.8333, 0.0623], ["N", 0.5, 0.0, 0.0623], ["N", 0.6667, 0.3333, 0.0623], ["N", 0.8333, 0.6667, 0.0623], ["N", 0.8333, 0.1667, 0.0623], ["Ga", 0.0, 0.5, 0.1], ["Ga", 0.1667, 0.8333, 0.1], ["Ga", 0.0, 0.0, 0.1], ["Ga", 0.1667, 0.3333, 0.1], ["Ga", 0.3333, 0.6667, 0.1], ["Ga", 0.3333, 0.1667, 0.1], ["Ga", 0.5, 0.5, 0.1], ["Ga", 0.6667, 0.8333, 0.1], ["Ga", 0.5, 0.0, 0.1], ["Ga", 0.6667, 0.3333, 0.1], ["Ga", 0.8333, 0.6667, 0.1], ["Ga", 0.8333, 0.1667, 0.1], ["N", 0.1667, 0.6667, 0.1123], ["N", 0.3333, 1.0, 0.1123], ["N", 0.1667, 0.1667, 0.1123], ["N", 0.3333, 0.5, 0.1123], ["N", 0.5, 0.8333, 0.1123], ["N", 0.5, 0.3333, 0.1123], ["N", 0.6667, 0.6667, 0.1123], ["N", 0.8333, 1.0, 0.1123], ["N", 0.6667, 0.1667, 0.1123], ["N", 0.8333, 0.5, 0.1123], ["N", 0.0, 0.8333, 0.1123], ["N", 1.0, 0.3333, 0.1123], ["Ga", 0.1667, 0.6667, 0.1499], ["Ga", 0.3333, 1.0, 0.1499], ["Ga", 0.1667, 0.1667, 0.1499], ["Ga", 0.3333, 0.5, 0.1499], ["Ga", 0.5, 0.8333, 0.1499], ["Ga", 0.5, 0.3333, 0.1499], ["Ga", 0.6667, 0.6667, 0.1499], ["Ga", 0.8333, 1.0, 0.1499], ["Ga", 0.6667, 0.1667, 0.1499], ["Ga", 0.8333, 0.5, 0.1499], ["Ga", 0.0, 0.8333, 0.1499], ["Ga", 1.0, 0.3333, 0.1499], ["N", 0.0, 0.5, 0.1623], ["N", 0.1667, 0.8333, 0.1623], ["N", 0.0, 0.0, 0.1623], ["N", 0.1667, 0.3333, 0.1623], ["N", 0.3333, 0.6667, 0.1623], ["N", 0.3333, 0.1667, 0.1623], ["N", 0.5, 0.5, 0.1623], ["N", 0.6667, 0.8333, 0.1623], ["N", 0.5, 0.0, 0.1623], ["N", 0.6667, 0.3333, 0.1623], ["N", 0.8333, 0.6667, 0.1623], ["N", 0.8333, 0.1667, 0.1623], ["Ga", 0.0, 0.5, 0.1999], ["Ga", 0.1667, 0.8333, 0.1999], ["Ga", 0.0, 0.0, 0.1999], ["Ga", 0.1667, 0.3333, 0.1999], ["Ga", 0.3333, 0.6667, 0.1999], ["Ga", 0.3333, 0.1667, 0.1999], ["Ga", 0.5, 0.5, 0.1999], ["Ga", 0.6667, 0.8333, 0.1999], ["Ga", 0.5, 0.0, 0.1999], ["Ga", 0.6667, 0.3333, 0.1999], ["Ga", 0.8333, 0.6667, 0.1999], ["Ga", 0.8333, 0.1667, 0.1999], ["N", 0.1667, 0.6667, 0.2122], ["N", 0.3333, 1.0, 0.2122], ["N", 0.1667, 0.1667, 0.2122], ["N", 0.3333, 0.5, 0.2122], ["N", 0.5, 0.8333, 0.2122], ["N", 0.5, 0.3333, 0.2122], ["N", 0.6667, 0.6667, 0.2122], ["N", 0.8333, 1.0, 0.2122], ["N", 0.6667, 0.1667, 0.2122], ["N", 0.8333, 0.5, 0.2122], ["N", 0.0, 0.8333, 0.2122], ["N", 1.0, 0.3333, 0.2122], ["H", 0.3333, 1.0, 0.2319], ["H", 0.1667, 0.1667, 0.2319], ["H", 0.3333, 0.5, 0.2319], ["H", 0.5, 0.8333, 0.2319], ["H", 0.6667, 0.6667, 0.2319], ["H", 0.6667, 0.1667, 0.2319], ["H", 0.8333, 0.5, 0.2319], ["H", 0.0, 0.8333, 0.2319], ["H", 1.0, 0.3333, 0.2319], ["O", 0.6558, 0.3477, 0.9651], ["Sc", 0.5051, 0.8653, 0.9485], ["Sc", 0.9437, 0.5829, 0.7828], ["Ba", 0.6769, 0.3676, 0.714], ["Ba", 0.0255, 0.1628, 0.6023], ["Ba", 0.6279, 0.2886, 0.5873], ["O", 0.9674, 0.7582, 0.7681], ["O", 0.6267, 0.9485, 0.6244], ["Ba", 0.991, 0.2551, 0.7578], ["Ba", 0.2146, 0.2238, 0.8124], ["Ba", 0.0289, 0.6913, 0.6658], ["O", 0.8188, 0.0455, 0.7284], ["O", 0.7319, 0.4806, 0.79], ["O", 0.1098, 0.788, 0.8865], ["O", 0.6961, 0.8218, 0.575], ["Sc", 0.1598, 0.5208, 0.8078], ["O", 0.8518, 0.9708, 0.8957], ["O", 0.5557, 0.6272, 0.6521], ["O", 0.2681, 0.7971, 0.6941], ["Ba", 0.7822, 0.8726, 0.6473], ["Ba", 0.5613, 0.3708, 0.8472], ["O", 0.4967, 0.0174, 0.9666], ["O", 0.5889, 0.3543, 0.6317], ["Ba", 0.6003, 0.932, 0.7574], ["Ba", 0.2698, 0.8254, 0.8499], ["Ba", 0.2655, 0.63, 0.7338], ["O", 0.3502, 0.1727, 0.5772], ["O", 0.6535, 0.8245, 0.962], ["O", 0.5235, 0.6775, 0.7297], ["O", 0.5959, 0.6272, 0.839], ["O", 0.3558, 0.9017, 0.7476], ["O", 0.04, 0.3159, 0.8092], ["Ba", 0.7487, 0.1478, 0.8959], ["Ba", 0.2295, 0.4459, 0.939], ["Ba", 0.5966, 0.7792, 0.8823], ["O", 0.1476, 0.804, 0.5757], ["Sc", 0.7229, 0.0482, 0.6961], ["O", 0.2091, 0.357, 0.7253], ["Ba", 0.8602, 0.7115, 0.5881], ["Ba", 0.9757, 0.4956, 0.8726], ["O", 0.0121, 0.4961, 0.964], ["O", 0.8711, 0.1542, 0.6703], ["O", 0.3516, 0.5932, 0.7922], ["O", 0.4774, 0.3056, 0.7516], ["O", 0.6572, 0.8154, 0.7947], ["Sc", 0.2932, 0.9795, 0.5917], ["Sc", 0.8269, 0.3539, 0.9504], ["O", 0.2896, 0.2824, 0.8598], ["O", 0.5682, 0.0991, 0.7014], ["Ba", 0.1445, 0.5848, 0.5983], ["O", 0.5307, 0.878, 0.8418], ["O", 0.5311, 0.9228, 0.913], ["O", 0.8221, 0.4033, 0.9152], ["Sc", 0.2793, 0.446, 0.8731], ["Sc", 0.5881, 0.2804, 0.7811], ["O", 0.1097, 0.3885, 0.8939], ["Ba", 0.395, 0.1531, 0.9503], ["O", 0.5443, 0.4486, 0.6898], ["O", 0.1873, 0.928, 0.9656], ["O", 0.8053, 0.4602, 0.6733], ["Sc", 0.2864, 0.2337, 0.7339], ["Ba", 0.4181, 0.4753, 0.607], ["Sc", 0.5927, 0.6599, 0.6942], ["O", 0.0598, 0.5135, 0.7675], ["Ba", 0.0799, 0.0145, 0.8743], ["O", 0.1493, 0.1215, 0.761], ["O", 0.3937, 0.7059, 0.5791], ["O", 0.076, 0.9733, 0.8276], ["Ba", 0.5409, 0.562, 0.7676], ["Sc", 0.6028, 0.9243, 0.5884], ["Sc", 0.3637, 0.9743, 0.7127], ["O", 0.7436, 0.283, 0.8564], ["O", 0.2211, 0.2628, 0.6374], ["O", 0.4238, 0.5333, 0.9015], ["Ba", 0.2171, 0.9463, 0.7815], ["O", 0.8388, 0.6753, 0.6345], ["O", 0.4338, 0.4264, 0.9645], ["O", 0.1751, 0.3751, 0.5771], ["O", 0.0849, 0.1762, 0.9732], ["O", 0.6945, 0.1823, 0.7769], ["O", 0.2642, 0.5778, 0.845], ["O", 0.7793, 0.1259, 0.5768], ["Ba", 0.1394, 0.3454, 0.6738], ["O", 0.0669, 0.6443, 0.8147], ["O", 0.9144, 0.4803, 0.5744], ["O", 0.3307, 0.6913, 0.9614], ["Ba", 0.8189, 0.3058, 0.6421], ["O", 0.6141, 0.8574, 0.6836], ["Ba", 0.3633, 0.1733, 0.6564], ["Ba", 0.0842, 0.7202, 0.9357], ["Ba", 0.8946, 0.9819, 0.9432], ["Sc", 0.5, 0.7136, 0.8207], ["O", 0.5908, 0.4943, 0.5723], ["Ba", 0.6394, 0.5503, 0.9367], ["Sc", 0.6739, 0.5198, 0.6555], ["O", 0.8594, 0.6999, 0.9612], ["O", 0.0185, 0.9791, 0.5761], ["O", 0.2565, 0.0806, 0.7087], ["O", 0.2941, 0.9467, 0.6282], ["O", 0.0867, 0.5091, 0.646], ["O", 0.4793, 0.0077, 0.5754], ["Ba", 0.7528, 0.1332, 0.8219], ["Ba", 0.9501, 0.9016, 0.7277], ["O", 0.7972, 0.7344, 0.6925], ["Ba", 0.4126, 0.8041, 0.6522], ["Ba", 0.8422, 0.7725, 0.8136], ["O", 0.4541, 0.2048, 0.8094], ["O", 0.8216, 0.1747, 0.9604]]}, "structure_after_r2scan": {"lattice_angstrom": [[9.567, 5.524, 0.0], [-9.567, 5.524, 0.0], [0.0, 0.0, 51.964]], "sites_fractional": [["Ga", 0.9884, 0.4927, 0.542], ["Ga", 0.1632, 0.8229, 0.541], ["Ga", 0.0033, 0.9997, 0.5423], ["Ga", 0.1697, 0.3408, 0.543], ["Ga", 0.3487, 0.672, 0.5448], ["Ga", 0.3298, 0.1654, 0.5423], ["Ga", 0.5127, 0.4996, 0.542], ["Ga", 0.6753, 0.8338, 0.5406], ["Ga", 0.4938, 0.999, 0.5401], ["Ga", 0.6646, 0.3333, 0.5294], ["Ga", 0.8316, 0.6653, 0.5297], ["Ga", 0.8285, 0.1604, 0.5427], ["N", 0.1677, 0.6571, 0.5297], ["N", 0.3264, 0.9961, 0.5281], ["N", 0.1676, 0.1707, 0.5291], ["N", 0.3438, 0.5034, 0.5299], ["N", 0.5067, 0.8381, 0.5285], ["N", 0.4944, 0.328, 0.5264], ["N", 0.6658, 0.6668, 0.5258], ["N", 0.8388, 0.0016, 0.5279], ["N", 0.6646, 0.1646, 0.5273], ["N", 0.8329, 0.4992, 0.5244], ["N", 0.0019, 0.8316, 0.5271], ["N", 0.9952, 0.3296, 0.5293], ["Ga", 0.168, 0.6649, 0.4917], ["Ga", 0.3324, 0.0001, 0.4907], ["Ga", 0.1667, 0.1682, 0.4915], ["Ga", 0.3339, 0.5009, 0.4919], ["Ga", 0.4999, 0.8328, 0.491], ["Ga", 0.4948, 0.3325, 0.4891], ["Ga", 0.6629, 0.6669, 0.4887], ["Ga", 0.8347, 0.0005, 0.4909], ["Ga", 0.6668, 0.1621, 0.4894], ["Ga", 0.8363, 0.5002, 0.4872], ["Ga", 0.0044, 0.8377, 0.4894], ["Ga", 0.9997, 0.3322, 0.4915], ["N", 0.0, 0.5, 0.4776], ["N", 0.1667, 0.8333, 0.4776], ["N", 0.0, 0.0, 0.4776], ["N", 0.1667, 0.3333, 0.4776], ["N", 0.3333, 0.6667, 0.4776], ["N", 0.3333, 0.1667, 0.4776], ["N", 0.5, 0.5, 0.4776], ["N", 0.6667, 0.8333, 0.4776], ["N", 0.5, 0.0, 0.4776], ["N", 0.6667, 0.3333, 0.4776], ["N", 0.8333, 0.6667, 0.4776], ["N", 0.8333, 0.1667, 0.4776], ["Ga", 0.0, 0.5, 0.44], ["Ga", 0.1667, 0.8333, 0.44], ["Ga", 0.0, 0.0, 0.44], ["Ga", 0.1667, 0.3333, 0.44], ["Ga", 0.3333, 0.6667, 0.44], ["Ga", 0.3333, 0.1667, 0.44], ["Ga", 0.5, 0.5, 0.44], ["Ga", 0.6667, 0.8333, 0.44], ["Ga", 0.5, 0.0, 0.44], ["Ga", 0.6667, 0.3333, 0.44], ["Ga", 0.8333, 0.6667, 0.44], ["Ga", 0.8333, 0.1667, 0.44], ["N", 0.1667, 0.6667, 0.4277], ["N", 0.3333, 1.0, 0.4277], ["N", 0.1667, 0.1667, 0.4277], ["N", 0.3333, 0.5, 0.4277], ["N", 0.5, 0.8333, 0.4277], ["N", 0.5, 0.3333, 0.4277], ["N", 0.6667, 0.6667, 0.4277], ["N", 0.8333, 1.0, 0.4277], ["N", 0.6667, 0.1667, 0.4277], ["N", 0.8333, 0.5, 0.4277], ["N", 0.0, 0.8333, 0.4277], ["N", 1.0, 0.3333, 0.4277], ["Ga", 0.1667, 0.6667, 0.39], ["Ga", 0.3333, 1.0, 0.39], ["Ga", 0.1667, 0.1667, 0.39], ["Ga", 0.3333, 0.5, 0.39], ["Ga", 0.5, 0.8333, 0.39], ["Ga", 0.5, 0.3333, 0.39], ["Ga", 0.6667, 0.6667, 0.39], ["Ga", 0.8333, 1.0, 0.39], ["Ga", 0.6667, 0.1667, 0.39], ["Ga", 0.8333, 0.5, 0.39], ["Ga", 0.0, 0.8333, 0.39], ["Ga", 1.0, 0.3333, 0.39], ["N", 0.0, 0.5, 0.3777], ["N", 0.1667, 0.8333, 0.3777], ["N", 0.0, 0.0, 0.3777], ["N", 0.1667, 0.3333, 0.3777], ["N", 0.3333, 0.6667, 0.3777], ["N", 0.3333, 0.1667, 0.3777], ["N", 0.5, 0.5, 0.3777], ["N", 0.6667, 0.8333, 0.3777], ["N", 0.5, 0.0, 0.3777], ["N", 0.6667, 0.3333, 0.3777], ["N", 0.8333, 0.6667, 0.3777], ["N", 0.8333, 0.1667, 0.3777], ["Ga", 0.0, 0.5, 0.34], ["Ga", 0.1667, 0.8333, 0.34], ["Ga", 0.0, 0.0, 0.34], ["Ga", 0.1667, 0.3333, 0.34], ["Ga", 0.3333, 0.6667, 0.34], ["Ga", 0.3333, 0.1667, 0.34], ["Ga", 0.5, 0.5, 0.34], ["Ga", 0.6667, 0.8333, 0.34], ["Ga", 0.5, 0.0, 0.34], ["Ga", 0.6667, 0.3333, 0.34], ["Ga", 0.8333, 0.6667, 0.34], ["Ga", 0.8333, 0.1667, 0.34], ["N", 0.1667, 0.6667, 0.3277], ["N", 0.3333, 1.0, 0.3277], ["N", 0.1667, 0.1667, 0.3277], ["N", 0.3333, 0.5, 0.3277], ["N", 0.5, 0.8333, 0.3277], ["N", 0.5, 0.3333, 0.3277], ["N", 0.6667, 0.6667, 0.3277], ["N", 0.8333, 1.0, 0.3277], ["N", 0.6667, 0.1667, 0.3277], ["N", 0.8333, 0.5, 0.3277], ["N", 0.0, 0.8333, 0.3277], ["N", 1.0, 0.3333, 0.3277], ["H", 0.3333, 1.0, 0.3081], ["H", 0.1667, 0.1667, 0.3081], ["H", 0.3333, 0.5, 0.3081], ["H", 0.5, 0.8333, 0.3081], ["H", 0.6667, 0.6667, 0.3081], ["H", 0.6667, 0.1667, 0.3081], ["H", 0.8333, 0.5, 0.3081], ["H", 0.0, 0.8333, 0.3081], ["H", 1.0, 0.3333, 0.3081], ["Ga", 0.0029, 0.5021, 0.9995], ["Ga", 0.1678, 0.8495, 0.9978], ["Ga", 0.0151, 0.022, 0.001], ["Ga", 0.1555, 0.3137, 0.0004], ["Ga", 0.3269, 0.6682, 0.9975], ["Ga", 0.3371, 0.1688, 0.0113], ["Ga", 0.4863, 0.4893, 0.9976], ["Ga", 0.6624, 0.8269, 0.9985], ["Ga", 0.5039, 0.0035, 0.001], ["Ga", 0.6675, 0.3373, 0.0006], ["Ga", 0.8367, 0.6736, 0.9965], ["Ga", 0.8314, 0.1648, 0.9966], ["N", 0.1653, 0.6765, 0.0108], ["N", 0.3368, 0.001, 0.0139], ["N", 0.1744, 0.17, 0.0175], ["N", 0.3217, 0.4955, 0.0103], ["N", 0.498, 0.8312, 0.0117], ["N", 0.5035, 0.3373, 0.0139], ["N", 0.6602, 0.6586, 0.0103], ["N", 0.8328, 0.9994, 0.0105], ["N", 0.6705, 0.1704, 0.0123], ["N", 0.8363, 0.5062, 0.0114], ["N", 0.9993, 0.8433, 0.0113], ["N", 0.9969, 0.3301, 0.0117], ["Ga", 0.1667, 0.668, 0.0488], ["Ga", 0.3333, 0.9962, 0.0513], ["Ga", 0.1649, 0.1669, 0.0534], ["Ga", 0.3315, 0.4997, 0.0487], ["Ga", 0.4997, 0.832, 0.0493], ["Ga", 0.5042, 0.3378, 0.0514], ["Ga", 0.6665, 0.6656, 0.0484], ["Ga", 0.8323, 0.0001, 0.0489], ["Ga", 0.6683, 0.1675, 0.0496], ["Ga", 0.8347, 0.5022, 0.0491], ["Ga", 0.9993, 0.834, 0.049], ["Ga", 0.9986, 0.3326, 0.0493], ["N", 0.0, 0.5, 0.0623], ["N", 0.1667, 0.8333, 0.0623], ["N", 0.0, 0.0, 0.0623], ["N", 0.1667, 0.3333, 0.0623], ["N", 0.3333, 0.6667, 0.0623], ["N", 0.3333, 0.1667, 0.0623], ["N", 0.5, 0.5, 0.0623], ["N", 0.6667, 0.8333, 0.0623], ["N", 0.5, 0.0, 0.0623], ["N", 0.6667, 0.3333, 0.0623], ["N", 0.8333, 0.6667, 0.0623], ["N", 0.8333, 0.1667, 0.0623], ["Ga", 0.0, 0.5, 0.1], ["Ga", 0.1667, 0.8333, 0.1], ["Ga", 0.0, 0.0, 0.1], ["Ga", 0.1667, 0.3333, 0.1], ["Ga", 0.3333, 0.6667, 0.1], ["Ga", 0.3333, 0.1667, 0.1], ["Ga", 0.5, 0.5, 0.1], ["Ga", 0.6667, 0.8333, 0.1], ["Ga", 0.5, 0.0, 0.1], ["Ga", 0.6667, 0.3333, 0.1], ["Ga", 0.8333, 0.6667, 0.1], ["Ga", 0.8333, 0.1667, 0.1], ["N", 0.1667, 0.6667, 0.1123], ["N", 0.3333, 1.0, 0.1123], ["N", 0.1667, 0.1667, 0.1123], ["N", 0.3333, 0.5, 0.1123], ["N", 0.5, 0.8333, 0.1123], ["N", 0.5, 0.3333, 0.1123], ["N", 0.6667, 0.6667, 0.1123], ["N", 0.8333, 1.0, 0.1123], ["N", 0.6667, 0.1667, 0.1123], ["N", 0.8333, 0.5, 0.1123], ["N", 0.0, 0.8333, 0.1123], ["N", 1.0, 0.3333, 0.1123], ["Ga", 0.1667, 0.6667, 0.1499], ["Ga", 0.3333, 1.0, 0.1499], ["Ga", 0.1667, 0.1667, 0.1499], ["Ga", 0.3333, 0.5, 0.1499], ["Ga", 0.5, 0.8333, 0.1499], ["Ga", 0.5, 0.3333, 0.1499], ["Ga", 0.6667, 0.6667, 0.1499], ["Ga", 0.8333, 1.0, 0.1499], ["Ga", 0.6667, 0.1667, 0.1499], ["Ga", 0.8333, 0.5, 0.1499], ["Ga", 0.0, 0.8333, 0.1499], ["Ga", 1.0, 0.3333, 0.1499], ["N", 0.0, 0.5, 0.1623], ["N", 0.1667, 0.8333, 0.1623], ["N", 0.0, 0.0, 0.1623], ["N", 0.1667, 0.3333, 0.1623], ["N", 0.3333, 0.6667, 0.1623], ["N", 0.3333, 0.1667, 0.1623], ["N", 0.5, 0.5, 0.1623], ["N", 0.6667, 0.8333, 0.1623], ["N", 0.5, 0.0, 0.1623], ["N", 0.6667, 0.3333, 0.1623], ["N", 0.8333, 0.6667, 0.1623], ["N", 0.8333, 0.1667, 0.1623], ["Ga", 0.0, 0.5, 0.1999], ["Ga", 0.1667, 0.8333, 0.1999], ["Ga", 0.0, 0.0, 0.1999], ["Ga", 0.1667, 0.3333, 0.1999], ["Ga", 0.3333, 0.6667, 0.1999], ["Ga", 0.3333, 0.1667, 0.1999], ["Ga", 0.5, 0.5, 0.1999], ["Ga", 0.6667, 0.8333, 0.1999], ["Ga", 0.5, 0.0, 0.1999], ["Ga", 0.6667, 0.3333, 0.1999], ["Ga", 0.8333, 0.6667, 0.1999], ["Ga", 0.8333, 0.1667, 0.1999], ["N", 0.1667, 0.6667, 0.2122], ["N", 0.3333, 1.0, 0.2122], ["N", 0.1667, 0.1667, 0.2122], ["N", 0.3333, 0.5, 0.2122], ["N", 0.5, 0.8333, 0.2122], ["N", 0.5, 0.3333, 0.2122], ["N", 0.6667, 0.6667, 0.2122], ["N", 0.8333, 1.0, 0.2122], ["N", 0.6667, 0.1667, 0.2122], ["N", 0.8333, 0.5, 0.2122], ["N", 0.0, 0.8333, 0.2122], ["N", 1.0, 0.3333, 0.2122], ["H", 0.3333, 1.0, 0.2319], ["H", 0.1667, 0.1667, 0.2319], ["H", 0.3333, 0.5, 0.2319], ["H", 0.5, 0.8333, 0.2319], ["H", 0.6667, 0.6667, 0.2319], ["H", 0.6667, 0.1667, 0.2319], ["H", 0.8333, 0.5, 0.2319], ["H", 0.0, 0.8333, 0.2319], ["H", 1.0, 0.3333, 0.2319], ["O", 0.6511, 0.336, 0.9652], ["Sc", 0.4962, 0.8528, 0.9486], ["Sc", 0.913, 0.5328, 0.7874], ["Ba", 0.6479, 0.3342, 0.7151], ["Ba", 0.0131, 0.1562, 0.6033], ["Ba", 0.633, 0.2924, 0.5887], ["O", 0.9316, 0.7066, 0.773], ["O", 0.6408, 0.9533, 0.6257], ["Ba", 0.9671, 0.2143, 0.761], ["Ba", 0.1993, 0.1839, 0.8145], ["Ba", 0.0123, 0.6537, 0.6685], ["O", 0.797, 0.0031, 0.7325], ["O", 0.7007, 0.427, 0.7953], ["O", 0.1022, 0.7645, 0.8879], ["O", 0.6955, 0.822, 0.5751], ["Sc", 0.1412, 0.4822, 0.8089], ["O", 0.8401, 0.9416, 0.8973], ["O", 0.5504, 0.6123, 0.653], ["O", 0.2559, 0.761, 0.6952], ["Ba", 0.7823, 0.8568, 0.6506], ["Ba", 0.551, 0.332, 0.8472], ["O", 0.4902, 0.0084, 0.9661], ["O", 0.5707, 0.3396, 0.632], ["Ba", 0.5759, 0.8881, 0.7605], ["Ba", 0.2564, 0.7961, 0.8506], ["Ba", 0.2491, 0.5893, 0.7378], ["O", 0.3535, 0.1721, 0.5774], ["O", 0.6475, 0.8204, 0.963], ["O", 0.5104, 0.6435, 0.7314], ["O", 0.5687, 0.585, 0.8422], ["O", 0.3325, 0.8618, 0.7496], ["O", 0.0264, 0.2775, 0.8116], ["Ba", 0.7445, 0.1249, 0.8982], ["Ba", 0.2242, 0.4312, 0.9391], ["Ba", 0.5831, 0.7533, 0.8833], ["O", 0.1508, 0.8069, 0.5761], ["Sc", 0.7109, 0.021, 0.7002], ["O", 0.188, 0.3171, 0.7289], ["Ba", 0.8584, 0.71, 0.5895], ["Ba", 0.968, 0.4645, 0.8713], ["O", 0.0028, 0.4852, 0.9643], ["O", 0.8629, 0.1314, 0.6753], ["O", 0.3333, 0.5599, 0.7922], ["O", 0.4542, 0.2656, 0.7544], ["O", 0.6374, 0.7707, 0.7972], ["Sc", 0.2989, 0.9796, 0.5925], ["Sc", 0.8203, 0.3397, 0.9502], ["O", 0.2839, 0.2483, 0.8622], ["O", 0.55, 0.0647, 0.7035], ["Ba", 0.1406, 0.5796, 0.5997], ["O", 0.512, 0.8418, 0.8425], ["O", 0.5174, 0.9028, 0.913], ["O", 0.8113, 0.3874, 0.9152], ["Sc", 0.2771, 0.417, 0.8739], ["Sc", 0.5624, 0.2309, 0.7831], ["O", 0.106, 0.3638, 0.8941], ["Ba", 0.3896, 0.1431, 0.9489], ["O", 0.5246, 0.4216, 0.6895], ["O", 0.1817, 0.9222, 0.9652], ["O", 0.7843, 0.4278, 0.6749], ["Sc", 0.2609, 0.1897, 0.7372], ["Ba", 0.4069, 0.4482, 0.6088], ["Sc", 0.5788, 0.6339, 0.6954], ["O", 0.039, 0.4762, 0.7714], ["Ba", 0.0742, 0.988, 0.8766], ["O", 0.1236, 0.0738, 0.7639], ["O", 0.3901, 0.7046, 0.5793], ["O", 0.0631, 0.9346, 0.8305], ["Ba", 0.5292, 0.5266, 0.7696], ["Sc", 0.6054, 0.9245, 0.5895], ["Sc", 0.3444, 0.9362, 0.7147], ["O", 0.7323, 0.2462, 0.8583], ["O", 0.2071, 0.2391, 0.6392], ["O", 0.4168, 0.5072, 0.9031], ["Ba", 0.1902, 0.8984, 0.7842], ["O", 0.834, 0.6561, 0.6357], ["O", 0.4332, 0.4201, 0.9648], ["O", 0.1703, 0.3678, 0.5777], ["O", 0.0835, 0.1713, 0.9732], ["O", 0.6784, 0.1429, 0.7785], ["O", 0.2588, 0.5447, 0.8452], ["O", 0.7785, 0.1246, 0.5767], ["Ba", 0.1314, 0.3253, 0.6761], ["O", 0.0374, 0.5933, 0.8191], ["O", 0.9167, 0.4844, 0.5742], ["O", 0.3227, 0.6805, 0.9619], ["Ba", 0.7991, 0.266, 0.645], ["O", 0.6092, 0.8349, 0.6856], ["Ba", 0.3534, 0.1547, 0.6591], ["Ba", 0.0813, 0.7069, 0.9358], ["Ba", 0.8902, 0.9615, 0.9442], ["Sc", 0.4742, 0.6697, 0.8227], ["O", 0.5903, 0.4931, 0.5727], ["Ba", 0.6377, 0.5321, 0.9354], ["Sc", 0.6638, 0.5011, 0.6567], ["O", 0.8525, 0.6949, 0.9614], ["O", 0.0148, 0.9787, 0.5764], ["O", 0.2396, 0.0441, 0.7111], ["O", 0.3053, 0.9426, 0.6287], ["O", 0.0631, 0.4714, 0.6458], ["O", 0.4825, 0.0071, 0.5758], ["Ba", 0.7303, 0.09, 0.8238], ["Ba", 0.923, 0.859, 0.7318], ["O", 0.7819, 0.6989, 0.6939], ["Ba", 0.4182, 0.7992, 0.6539], ["Ba", 0.8211, 0.7331, 0.8181], ["O", 0.4297, 0.147, 0.8113], ["O", 0.8172, 0.163, 0.9608]]}, "definitions": "The barrier for holes is the channel's valence edge less the insulator's, and that for electrons is the insulator's conduction edge less the channel's. By our own rule, the glass's valence edge passes over one filled level for every 20 anions, which in oxides usually puts it 0.2 to 0.7 eV under the highest, and with nitrogen can put it further. Its conduction edge passes over up to as many empty levels that are spread over fewer than ten atoms.", "run_times": ["r²SCAN and HSE06 on the channel's crystal (4 atoms): 11 s on 16 vCPUs (Intel Xeon).", "melt, quench and vibrations of the glass with PET-MAD, 6 runs (99 atoms): 1,649 to 1,700 s each on 4 vCPUs (AMD EPYC).", "r²SCAN relaxation of the glass in the DFT code, 6 runs (99 atoms): 242 to 866 s each on 16 vCPUs (AMD EPYC).", "levels of the glass in the DFT code, once with HSE06 and twice with dielectric-dependent PBE0, 6 runs (99 atoms): 362 to 1,234 s each on 16 vCPUs (AMD EPYC, Intel Xeon).", "melt and quench of the insulator on the channel with PET-MAD, 10 runs (276 atoms): 623 to 1,453 s each on 16 vCPUs (AMD EPYC, Intel Xeon).", "r²SCAN relaxation of the stack in the DFT code, 10 runs (366 atoms): 510 to 2,183 s each on 16 vCPUs (AMD EPYC, Intel Xeon)."]}